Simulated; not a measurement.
{"formula": "Cu2MgSiTe3S", "space_group": "Cm", "property": "Seebeck coefficient against doping and temperature", "of": {"carriers": "electrons"}, "method": {"name": "Boltzmann equation at a constant relaxation time, on r²SCAN's bands with spin–orbit coupling and without rVV10", "program": "The DFT code and BoltzTraP2 26.3.1", "known_error": "In our only tests with gaps over 1 eV in r²SCAN, on three oxides and TiCoSb, whose gaps reach 2.2 eV, it fell short of all 14 measured coefficients, typically by a third."}, "notes": ["BoltzTraP2 interpolated the bands from 361 k-points that symmetry leaves distinct, and misses further points near the edges by about 1 meV.", "Each mass is that of one parabolic band with as many electrons and the same conductivity or Seebeck coefficient.", "The values without an axis are for grains of all orientations side by side. In so low a symmetry the axes are the conductivity's principal ones, which are found anew at each doping and temperature.", "While one sign of carrier conducts, the coefficient depends on how the relaxation time changes with energy, and not on its length. The second set of values has scattering in proportion to the density of states, which in doped crystals missed measurements by more, nearly always falling short, and sometimes had the wrong sign.", "Doping only moves the Fermi level in the static crystal's bands, which is crude at 10²¹ per cm³. Phonon drag and polarons are left out, and whether the crystal can be so doped or so heated isn't calculated.", "The remaining notes are on the crystal's structure and ground state.", "r²SCAN+rVV10 puts Cu's and Ag's filled d levels too high, so such a compound's gap is typically 0.6 to 1.1 eV too narrow, and can close."], "caution": "Some of these results are doubtful; see the notes after them.", "structure": {"cell": {"a": 8.384, "b": 8.391, "c": 6.968, "beta": 125.8}, "sites": [["Cu", "4b", 0, 0.225, 0], ["Mg", "2a", 0.4545, 0, 0.4455], ["Si", "2a", 0.0048, 0, 0.4664], ["Te", "2a", 0.6314, 0, 0.2041], ["Te", "4b", 0.1253, 0.2365, 0.7413], ["S", "2a", 0.0916, 0, 0.2256]], "relaxed_in": "r²SCAN+rVV10", "starting_structure": "a calculated one from the Open Quantum Materials Database"}, "values": {"net_doping_per_cm3": [1e+18, 1e+19, 1e+20, 1e+21], "seebeck_coefficient_microvolt_per_K": {"300 K": [-412, -223, -83, -51], "600 K": [-528, -334, -169, -90], "900 K": [-610, -423, -243, -120]}, "seebeck_coefficient_with_scattering_by_density_of_states_microvolt_per_K": {"300 K": [-342, -159, -30, 16], "600 K": [-440, -245, -74, 20], "900 K": [-504, -311, -127, -1]}, "seebeck_coefficient_by_axis_microvolt_per_K": {"best conducting": {"300 K": [-413, -225, -88, -57], "600 K": [-536, -342, -179, -98], "900 K": [-622, -435, -256, -126]}, "second": {"300 K": [-408, -219, -80, -45], "600 K": [-523, -328, -165, -90], "900 K": [-610, -420, -242, -126]}, "third": {"300 K": [-414, -225, -78, -41], "600 K": [-520, -325, -155, -67], "900 K": [-588, -402, -219, -89]}}, "conductivity_over_relaxation_time_1e18_per_ohm_m_s": {"300 K": [0.068, 0.67, 6.0, 33], "600 K": [0.059, 0.58, 5.2, 30], "900 K": [0.046, 0.45, 4.1, 27]}, "conductivity_over_relaxation_time_by_axis_1e18_per_ohm_m_s": {"best conducting": {"300 K": [0.087, 0.87, 8.0, 51], "600 K": [0.078, 0.77, 7.1, 48], "900 K": [0.064, 0.63, 5.9, 43]}, "second": {"300 K": [0.064, 0.64, 5.4, 27], "600 K": [0.054, 0.53, 4.6, 26], "900 K": [0.041, 0.4, 3.6, 24]}, "third": {"300 K": [0.052, 0.52, 4.7, 19], "600 K": [0.044, 0.44, 3.8, 18], "900 K": [0.033, 0.32, 2.8, 15]}}, "undoped_seebeck_coefficient_microvolt_per_K": {"600 K": -212, "900 K": -122}, "undoped_seebeck_coefficient_with_scattering_by_density_of_states_microvolt_per_K": {"600 K": -473, "900 K": -352}, "undoped_seebeck_coefficient_by_axis_microvolt_per_K": {"best conducting": {"600 K": -54, "900 K": -71}, "second": {"600 K": -241, "900 K": -244}, "third": {"600 K": -479, "900 K": -94}}, "undoped_conductivity_over_relaxation_time_1e18_per_ohm_m_s": {"600 K": 8e-05, "900 K": 0.0064}, "undoped_conductivity_over_relaxation_time_by_axis_1e18_per_ohm_m_s": {"best conducting": {"600 K": 0.00011, "900 K": 0.0093}, "second": {"600 K": 6.4e-05, "900 K": 0.005}, "third": {"600 K": 6.1e-05, "900 K": 0.0048}}, "undoped_carriers_of_each_sign_per_cm3": {"600 K": 820000000000000.0, "900 K": 8.3e+16}, "fermi_level_above_the_conduction_band_bottom_eV": {"300 K": [-0.05, 0.01, 0.13, 0.34], "600 K": [-0.18, -0.05, 0.1, 0.31], "900 K": [-0.34, -0.16, 0.03, 0.28]}, "conductivity_mass_in_electron_masses": {"300 K": [0.42, 0.42, 0.47, 0.86], "600 K": [0.48, 0.49, 0.55, 0.93], "900 K": [0.62, 0.63, 0.69, 1.0]}, "seebeck_mass_in_electron_masses": {"300 K": [0.53, 0.54, 0.62, 1.7], "600 K": [0.65, 0.67, 0.78, 1.6], "900 K": [0.88, 0.89, 0.99, 1.5]}, "highest_power_factor_over_relaxation_time_1e10_W_per_m_K2_s": {"300 K": 8.3, "600 K": 25, "900 K": 39}, "doping_at_that_power_factor_per_cm3": {"300 K": 1e+21, "600 K": 1e+21, "900 K": 9e+20}, "seebeck_coefficient_at_that_power_factor_microvolt_per_K": {"300 K": -51, "600 K": -90, "900 K": -125}, "with_a_coefficient_of_at_least_100_microvolt_per_K": {"highest_power_factor_over_relaxation_time_1e10_W_per_m_K2_s": {"300 K": 4.3, "600 K": 23}, "doping_at_that_power_factor_per_cm3": {"300 K": 4e+19, "600 K": 7e+20}, "seebeck_coefficient_at_that_power_factor_microvolt_per_K": {"300 K": -121, "600 K": -100}}, "gap_of_these_bands_eV": 1.12}, "ground_state": {"method": "r²SCAN+rVV10", "program": "dft", "energy_above_hull_meV_per_atom": 87, "magnetic_order": "none"}, "notes_on_the_results": {"notes": ["The bands have a gap of 1.12 eV, against a gap of 1.20 eV without spin–orbit coupling.", "Within 0.3 eV of their bottom, the conduction bands have minima at the zone-boundary point k = (1, 0, −0.5) (one valley), at Γ (one valley, 0.03 eV higher), at the zone-boundary point k = (0, 1, 0) (one valley, 0.20 eV higher) and at the zone-boundary point k = (0, 0, 0.5) (one valley, 0.28 eV higher). Here k is in the reciprocal axes of the conventional cell. Valleys with a barrier of under 15 meV between them count as one.", "The undoped values hang on the gap, and the coefficient above all on the assumption that electrons and holes have the same relaxation time. At 600 and 900 K they hold only for a perfect crystal, since a real one's defects can outnumber so few carriers. At 600 K the coefficient can be tens of μV/K off, since the sums count no state over 18 kT from the Fermi level. At 300 K the gap is too wide for the sums to give them.", "The highest power factor is sought among the dopings of 10¹⁷ to 10²¹ per cm³ that give the coefficient the carriers' own sign, and leave the Fermi level within 0.5 eV of the gap. At 300 and 600 K it is still rising at one of those limits. At 300 and 600 K its coefficient is under 100 μV/K in size, so the carriers' own conduction of heat would leave a poor thermoelectric."]}, "run_times": {"this_property": ["r²SCAN single point, 2 runs (8 atoms): 10 s (60 k-points) and 24 s (200 k-points) on 4 vCPUs (AMD EPYC).", "r²SCAN single point with band energies, 2 runs (8 atoms, 60 k-points): 10 s (bands at 21 k-points) and 30 s (bands at 106 k-points) on 4 vCPUs (AMD EPYC).", "r²SCAN+SOC single point with band energies, 4 runs (8 atoms, 60 k-points): from 13 s (bands at 5 k-points) to 64 s (bands at 197 k-points) on 16 vCPUs (AMD EPYC), summing to 2.3 min.", "BoltzTraP2, band interpolation and Boltzmann transport (8 atoms, 16 bands, 361 irreducible k-points): 22 s on 4 vCPUs (Intel Xeon).", "BoltzTraP2, band interpolation and search for valleys (8 atoms, 16 bands, 361 irreducible k-points): 15 s on 4 vCPUs (Intel Xeon).", "Together these used 44 vCPU-minutes."]}}